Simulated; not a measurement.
{"formula": "CaY2Zn4Si4", "space_group": "Immm", "property": "band gap", "method": {"name": "HSE06, without phonons or spin–orbit coupling", "program": "dft", "known_error": "In our tests HSE06 closed several narrow gaps, of up to 0.3 eV, and an optical one of 0.75 eV. A zero can also be false where the real crystal has a lower symmetry."}, "structure": {"cell": {"a": 4.088, "b": 4.108, "c": 24.426}, "sites": [["Ca", "2a", 0, 0, 0], ["Y", "4j", 0.5, 0, 0.3561], ["Zn", "4i", 0, 0, 0.2506], ["Zn", "4j", 0.5, 0, 0.0943], ["Si", "4i", 0, 0, 0.4517], ["Si", "4j", 0.5, 0, 0.19]], "relaxed_in": "r²SCAN", "starting_structure": "a calculated one from the Open Quantum Materials Database"}, "values": {"band_gap_eV": 0.0}, "ground_state": {"method": "r²SCAN", "program": "dft", "energy_above_hull_meV_per_atom": 37, "band_gap_eV": 0.0, "magnetic_order": "none"}, "run_times": {"this_property": ["HSE06 single point with band energies (11 atoms, 147 k-points, bands at 11 k-points): 41 s on 16 vCPUs (AMD EPYC)."]}}